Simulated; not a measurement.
{"formula": "URh2Ge2", "space_group": "P4/nmm", "property": "relaxed structure and formation energy", "method": {"name": "r²SCAN", "program": "dft", "known_error": "On compounds of Pa to Cm in our tests, with or without rVV10, it missed over 50 measured formation enthalpies by 0.07 to 0.08 eV per atom and 147 volumes by 2.2% on average."}, "notes": ["A learned potential took the relaxation's first steps, and DFT finished it. No distortion of lower symmetry was looked for, except any that an order of spins or orbitals brings, so the crystal may be unstable against one.", "The values with spin–orbit coupling rest on a further run, with no atom moved and the spins started along c. All the others leave it out. With Pa to Cm we haven't tested the coupling's effect on the formation energy, which can differ much between functionals.", "The hull is built from a list of measured and predicted phases of these elements, in the same method. Most of those were relaxed by a learned potential and then loosely by DFT, which in a few left the potential's cell as it was.", "In our tests the cohesive energies of 22 transition metals missed by 0.4 eV per atom on average, and a compound carries its elements' errors in proportion.", "In our tests the cohesive energies of Th to Cm missed by up to 1 eV per atom.", "The states at the Fermi level are averaged over about 0.1 eV.", "A label such as Rh1 counts that element's sites, in the structure's order.", "The formation energy is relative to α-U, fcc Rh and diamond Ge.", "A real form can lie above another if it is made at high pressure or temperature. DFT can also misrank two forms, as r²SCAN puts rutile above anatase, and hcp Co above bcc.", "A partly filled 5f shell has several states in r²SCAN, and a calculation can end in one that is up to 0.1 eV per atom above the lowest, with another gap and another ranking of the magnetic orders. In our tests, r²SCAN's volumes for metals with moments on uranium ran from 4% too small to 7% too large.", "The moments on uranium are the spins alone, without the orbital moment, which opposes the spin and is usually as large or larger. The real moments on uranium, and their order, may be quite different, and in many such metals they vanish.", "Uranium has no stable isotope, so this crystal is radioactive.", "DFT can miss strong correlation in the 5f bands of uranium, so the real states at the Fermi level may be quite different.", "r²SCAN can give a metal moments that are too large, or that the real one lacks, and can choose the wrong order."], "values": {"formation_energy_eV_per_atom": -0.713, "energy_above_hull_meV_per_atom": 7, "cohesive_energy_eV_per_atom": 5.53, "band_gap_eV": 0.0, "states_at_fermi_level_per_eV_per_atom": 0.68, "unenhanced_sommerfeld_coefficient_mJ_per_K2_per_mol_of_atoms": 1.59, "density_g_per_cm3": 10.98, "volume_Å3_per_atom": 17.82, "magnetic_order": "antiferromagnetic", "kind_of_order_is_decided_in_this_method": true, "net_moment_μB_per_formula_unit": 0.0, "formation_energy_with_spin_orbit_eV_per_atom": -0.707, "band_gap_with_spin_orbit_eV": 0.0, "states_at_fermi_level_with_spin_orbit_per_eV_per_atom": 0.77, "dimensions_of_bonding": 3, "is_polar": false, "nearest_neighbours_Å": {"Rh–Ge": 2.4, "U–Ge": 3.2}, "neighbours": {"U": "8 Ge (4 at 3.20 and 4 at 3.26 Å) and 8 Rh (4 at 3.21 and 4 at 3.32 Å) [1 more Ge at 3.84 Å]", "Rh1": "4 Ge at 2.48 Å, 4 Rh at 3.00 Å and 4 U at 3.32 Å", "Rh2": "5 Ge (1 at 2.40 and 4 at 2.46 Å) and 4 U at 3.21 Å", "Ge1": "4 Rh at 2.46 Å, 4 Ge at 3.00 Å and 4 U at 3.20 Å", "Ge2": "5 Rh (1 at 2.40 and 4 at 2.48 Å) and 4 U at 3.26 Å [1 more U at 3.84 Å]"}, "lowest_mixture_of_other_formulas": [{"formula": "U3Rh4Ge4", "space_group": "Immm", "share_of_atoms": 0.367, "formation_energy_eV_per_atom": -0.724, "structure_is_from": "Alexandria"}, {"formula": "URh6Ge4", "space_group": "P-6m2", "share_of_atoms": 0.367, "formation_energy_eV_per_atom": -0.692, "structure_is_from": "Alexandria"}, {"formula": "URhGe2", "space_group": "Immm", "share_of_atoms": 0.267, "formation_energy_eV_per_atom": -0.644, "structure_is_from": "the Materials Project"}], "energy_above_that_mixture_meV_per_atom": -22}, "measured": ["Measured on URh2Ge2 (phase not stated): Sommerfeld coefficient 61 mJ/(K²·mol of atoms).", "Measured on URh2Ge2 (phase not stated): band gap 0 eV (a metal, no gap)."], "structure": {"origin_choice": 2, "cell": {"a": 4.248, "c": 9.878}, "sites": [["U", "2c", 0.25, 0.25, 0.2581], ["Rh", "2a", 0.75, 0.25, 0], ["Rh", "2c", 0.25, 0.25, 0.6266], ["Ge", "2b", 0.75, 0.25, 0.5], ["Ge", "2c", 0.25, 0.25, 0.8696]], "relaxed_in": "r²SCAN", "before_relaxation": {"source": "a calculated one from the Materials Project", "space_group": "P4/nmm", "origin_choice": 2, "cell": {"a": 4.204, "c": 10.18}, "sites": [["U", "2c", 0.25, 0.25, 0.2564], ["Rh", "2a", 0.75, 0.25, 0], ["Rh", "2c", 0.25, 0.25, 0.6307], ["Ge", "2b", 0.75, 0.25, 0.5], ["Ge", "2c", 0.25, 0.25, 0.8685]]}}, "notes_on_the_results": {"notes": ["The crystal lies 7 meV per atom above another structure of this formula, one from the Materials Project in space group I4/mmm. That structure has a formation energy of −0.720 eV per atom and 17.7 Å³ per atom, and is listed with 5 atoms in its primitive cell. On its own mesh of k-points, that structure's gap is zero in r²SCAN. The Materials Project or the COD lists a sample in that space group.", "The relaxed crystal is itself among the listed phases, one from the Materials Project, and the Materials Project or the COD lists a sample in its space group."]}, "run_times": {"relaxation_and_ground_state": ["r²SCAN single point, 5 runs (10 atoms): from 22 s (64 k-points, spin-polarised) to 2.5 min (486 k-points, spin-polarised) on 4 vCPUs (AMD EPYC), summing to 5.9 min.", "r²SCAN single point, 10 runs (spin-polarised): from 41 s to 6.2 min (both of those: 20 atoms, 128 k-points, light settings) on 16 vCPUs, summing to 22 min.", "r²SCAN relaxation, 6 runs (spin-polarised): from 70 s (10 atoms, 256 k-points, 6 steps) to 9.6 min (20 atoms, 128 k-points, 4 steps) on 16 vCPUs (AMD EPYC), summing to 22 min.", "r²SCAN single point with band energies (20 atoms, 256 k-points, bands at 77 k-points, spin-polarised): 86 s on 16 vCPUs (AMD EPYC).", "r²SCAN single point with density of states (20 atoms, 50 k-points, 400-point k-mesh for the density of states, spin-polarised): 30 s on 16 vCPUs (AMD EPYC).", "r²SCAN+SOC single point with density of states (20 atoms, 50 k-points, 400-point k-mesh for the density of states): 11 min on 16 vCPUs (AMD EPYC).", "Together these used 15 vCPU-hours."]}}